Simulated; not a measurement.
{"formula": "Na6Pb3P4S16", "space_group": "R3m", "property": "dielectric response", "method": {"name": "r²SCAN perturbation theory, at 0 K", "program": "dft", "known_error": "In our tests of r²SCAN on salts of Pb or Bi, without spin–orbit coupling, the static permittivity was typically 17% from the measured one and up to 68% (12 crystals), and no electronic permittivity under 10 was compared with a measurement."}, "notes": ["r²SCAN can greatly overstate the polar distortion of a salt of Pb or Bi, and the frequencies and the static permittivity may then be well off.", "The indices and the reflectance, at normal incidence, hold well below the gap and above the vibrations, and the polarisability is by Clausius and Mossotti's relation. A single permittivity is a mean over directions, and the single index and the reflectance follow from the mean electronic permittivity. The principal indices are listed lowest first, and the birefringence is their spread.", "Tensors have x along a and y in the plane of a and b, and a Born tensor is that of the atom at its site's listed position, with a row for each direction of the field. An element's sites are numbered in the structure's order.", "The listed frequencies are harmonic, at Γ and transverse, with each degenerate set given once. Stability away from Γ wasn't calculated.", "The static permittivity is for a cell that keeps its shape, so it leaves out any part from a piezoelectric strain.", "The remaining notes are on the crystal's structure and ground state.", "The gap in r²SCAN is typically 20 to 30% too narrow, by our tests.", "With spin–orbit coupling a gap in r²SCAN is usually too narrow, so it needn't be nearer the real one than the gap without."], "caution": "Some of these results are doubtful; see the notes after them.", "structure": {"cell": {"a": 19.495, "c": 6.202}, "sites": [["Na", "18c", 0.0207, 0.2365, 0], ["Pb", "9b", 0.2448, 0.7552, 0.1314], ["P", "3a", 0, 0, 0.7834], ["P", "9b", 0.1581, 0.8419, 0.4397], ["S", "3a", 0, 0, 0.4536], ["S", "9b", 0.0991, 0.9009, 0.3648], ["S", "9b", 0.169, 0.831, 0.7642], ["S", "9b", 0.2755, 0.7245, 0.5563], ["S", "18c", 0.0973, 0.3661, 0.3007]], "relaxed_in": "r²SCAN", "starting_structure": "a measured one from the Crystallography Open Database"}, "values": {"static_permittivity": 13.7, "electronic_permittivity": 5.1, "ionic_permittivity": 8.57, "refractive_index": 2.26, "principal_refractive_indices": [2.186, 2.295, 2.295], "birefringence": 0.109, "reflectance_below_the_gap": 0.149, "electronic_polarisability_Å3_per_formula_unit": 93.8, "static_permittivity_tensor": [[15.4, 0, 0], [0, 15.4, 0], [0, 0, 10.2]], "electronic_permittivity_tensor": [[5.27, 0, 0], [0, 5.27, 0], [0, 0, 4.78]], "born_charges_e": [{"site": "Na", "mean": 1.22, "tensor": [[1.16, 0.07, 0.2], [0.23, 1.24, 0.16], [0.07, 0.06, 1.26]]}, {"site": "Pb", "mean": 3.45, "tensor": [[4.2, -0.66, -0.03], [-0.66, 3.44, 0.02], [-0.13, 0.08, 2.7]]}, {"site": "P1", "mean": 2.64, "tensor": [[3.35, 0, 0], [0, 3.35, 0], [0, 0, 1.22]]}, {"site": "P2", "mean": 2.77, "tensor": [[3.17, -1.0, 0.32], [-1.0, 2.02, -0.19], [-0.42, 0.24, 3.12]]}, {"site": "S1", "mean": -2.09, "tensor": [[-2.44, 0, 0], [0, -2.44, 0], [0, 0, -1.38]]}, {"site": "S2", "mean": -1.88, "tensor": [[-2.65, 0.64, -0.42], [0.64, -1.91, 0.24], [0.05, -0.03, -1.08]]}, {"site": "S3", "mean": -1.72, "tensor": [[-1.33, 0.18, -0.33], [0.18, -1.12, 0.19], [-0.19, 0.11, -2.72]]}, {"site": "S4", "mean": -1.75, "tensor": [[-2.15, 0.72, -0.12], [0.72, -1.31, 0.07], [0.02, -0.01, -1.79]]}, {"site": "S5", "mean": -1.74, "tensor": [[-1.64, -0.11, 0.11], [-0.1, -2.24, 0.61], [-0.15, 0.59, -1.35]]}], "infrared_active_frequencies_cm-1": [44, 48, 50, 57, 67, 69, 69, 88, 89, 95, 104, 104, 109, 116, 124, 127, 131, 139, 139, 160, 166, 177, 181, 190, 209, 211, 224, 231, 270, 272, 276, 277, 281, 284, 287, 407, 411, 412, 522, 524, 528, 535, 538, 551, 558], "permittivity_that_each_adds": [0.49, 0.5, 0.0, 0.02, 0.03, 0.22, 1.72, 0.62, 0.29, 0.3, 1.38, 0.54, 0.02, 0.33, 0.12, 0.03, 0.0, 0.43, 0.03, 0.01, 0.0, 0.25, 0.07, 0.2, 0.04, 0.0, 0.0, 0.01, 0.0, 0.18, 0.01, 0.05, 0.08, 0.0, 0.05, 0.0, 0.0, 0.0, 0.28, 0.02, 0.08, 0.05, 0.0, 0.04, 0.06], "other_optical_frequencies_cm-1": [30, 59, 83, 91, 103, 123, 154, 169, 236, 273, 541], "highest_polar_longitudinal_frequency_cm-1": 568}, "ground_state": {"method": "r²SCAN", "program": "dft", "energy_above_hull_meV_per_atom": 0, "magnetic_order": "none"}, "notes_on_the_results": {"notes": ["The k-mesh may be coarse for the vibrations. It wasn't refined further, since a small error in their forces would change the static permittivity by under 4%.", "Of the 8.57 that the ions add to the mean permittivity, 1.72 comes from the vibration at 69 cm⁻¹ (kinetic energy 46% S, 37% Na and 11% Pb) and 1.38 from that at 104 cm⁻¹ (45% S, 30% Pb and 18% Na). The lowest vibration that adds 0.1 or more is at 44 cm⁻¹ (71% Pb and 17% S), and adds 0.49. The polar vibrations' mean frequency, weighted by what each adds and taken over inverse squares, is 81 cm⁻¹.", "The lowest optical vibration's kinetic energy is 87% Pb, and the highest one's 64% P and 36% S."]}, "run_times": {"this_property": ["r²SCAN DFPT Γ-point phonons, permittivity and Born charges with their ground state (29 atoms, 28 k-points, further k-points of its own for the field's response): 16 min on 4 vCPUs (Intel Xeon Platinum 8488C)."]}}